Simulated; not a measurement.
{"material": "amorphous Al₅₆Hf₄₄ oxynitride with 13% N", "nominal_atomic_percent": {"Al": 21.41, "Hf": 16.83, "N": 8.03, "O": 53.73}, "how_its_cells_were_made": "The learned potential PET-MAD-S 1.6 cooled 6 melts of about 101 atoms (starting temperature 3900 to 4400 K) at 87 to 97 K/ps, with its pressure corrected to DFT's, to 45% of their starting temperature, and then to 300 K in a few ps. VASP, in r²SCAN+rVV10 without spin, then relaxed each glass's atoms and volume at 0 K. Springs kept the hot anions from pairing. So fast a quench leaves more disorder than a real glass has, and the composition may really crystallise or unmix.", "cells": 6, "density": {"method": "The volume that VASP's r²SCAN+rVV10 gave after the learned potential's quench.", "known_error": "It was 4% from the measured density (root mean square) in 45 oxide glasses and dense films.", "g_per_cm3": 6.54}, "thermal_conductivity": {"method": "Calculated by the harmonic theory of Allen and Feldman, in r²SCAN+rVV10 without spin, by our plane-wave PAW DFT code. That relaxed each cell's atoms again at its volume, to 0.003 eV/Å, and found its force constants by perturbation theory, at 500 eV and Γ. They were interpolated to 4×4×4 wavevectors, with the long-ranged forces of the Born charges. A mode's diffusivity sums its couplings to the others by the heat flux, and we gave that sum's delta function a Gaussian's standard deviation of 1.3 to 1.4 meV, which is four spacings of the lower half of the modes. The modes have Bose–Einstein statistics, and the structure is frozen at every temperature. Anharmonicity, the long free paths of sound waves, any electrons' heat and a film's interfaces are left out.", "known_error": "It usually reads low, and it failed its check on films. For about 55 bulk oxide glasses at room temperature, it gave a median 0.8 of the measured value, and 0.65 to 1.1 for eight in ten. About a quarter of those were measured as diffusivities, which we multiplied by our own heat capacities. For 19 oxide and nitride films the median was 0.8 too, but that range was 0.5 to 1.6, and it predicted the changes between one laboratory's films no better than assuming none. In–Zn and In–Ga–Zn oxides read 0.45 to 0.75, and no oxide of Hf or Zr could be checked. Other temperatures are nearly unchecked, and the cold values can be much lower still, as Si₃N₄'s was at 100 K.", "numerical_tests": "In tests on three to fourteen oxide cells each, other k-points, a higher cutoff or HSE06 moved the value at 300 K by under 2%. Twice the atoms moved Al₂O₃'s by 2%, and SiO₂'s by −1 ± 8%. VASP's force constants, with our own sum, agreed within 3% in two cells.", "cautions": ["Some of these results are doubtful; see the notes after them."], "at_300_k_w_per_m_k": 0.895, "its_standard_error_over_the_cells": 0.02, "by_cell_at_300_k_w_per_m_k": {"1": 0.871, "2": 0.901, "3": 0.868, "4": 0.973, "5": 0.883, "6": 0.871}, "thermal_diffusivity_at_300_k_mm2_per_s": 0.358, "by_temperature_w_per_m_k": {"100 K": 0.366, "150 K": 0.548, "200 K": 0.696, "250 K": 0.81, "300 K": 0.895, "400 K": 1.01, "500 K": 1.07, "600 K": 1.11}, "notes_on_the_results": {"cautions": ["In cell 2, some interpolated modes away from Γ are imaginary, and are left out."]}}, "minimum_thermal_conductivity": {"method": "Cahill and Pohl's formula, for comparison, with the speeds of sound from Voigt's averages of VASP's r²SCAN+rVV10 elastic constants. For those a learned potential proposed how the ions follow a strain.", "known_error": "For about 75 oxides and nitrides, the value at 300 K was a median 1.0 times the measured one, and 0.7 to 1.6 for eight in ten. Such cells' Young's moduli average about a fifth under the measured ones, so the speeds are probably a tenth low.", "longitudinal_and_transverse_speeds_km_per_s": [5.75, 3.07], "at_300_k_w_per_m_k": 1.1, "at_high_temperature_w_per_m_k": 1.3}, "thermodynamics": {"method": "Our harmonic sums over the same r²SCAN+rVV10 modes of our DFT code, at constant volume.", "known_error": "They weren't checked against measurements. They leave out anharmonicity, expansion, the glass transition and the configurational entropy.", "heat_capacity_j_per_g_k": {"100 K": 0.136, "150 K": 0.216, "200 K": 0.285, "250 K": 0.339, "300 K": 0.382, "400 K": 0.438, "500 K": 0.471, "600 K": 0.492}, "vibrational_entropy_at_300_k_j_per_k_and_mole_of_atoms": 16.6, "zero_point_energy_mev_per_atom": 79.9}, "vibrations": {"method": "Our sums over the same harmonic r²SCAN+rVV10 modes and Allen–Feldman diffusivities of our DFT code, with the cells pooled. A participation ratio is 1 where all atoms share a mode's energy equally.", "known_error": "They weren't checked against measurements. In four cells of various glasses, VASP's wavenumbers agreed within about 5 cm⁻¹ (root mean square). So small a cell describes the lowest band poorly, and overstates a localised mode's participation ratio.", "columns": ["per cent of the modes", "their mean diffusivity in mm²/s", "per cent of the conductivity at 300 K", "their mean participation ratio at Γ", "per cent of the infrared intensity at Γ, by the Born charges of every cell"], "by_wavenumber_per_cm": {"0 to 50": [0.9, 1.228, 4.5, 0.11, 0.1], "50 to 100": [5.7, 0.49, 11.0, 0.16, 0.6], "100 to 150": [7.5, 0.354, 10.3, 0.2, 1.4], "150 to 200": [6.9, 0.349, 9.1, 0.33, 2.3], "200 to 250": [6.7, 0.347, 8.5, 0.4, 4.0], "250 to 300": [6.9, 0.357, 8.5, 0.41, 5.0], "300 to 350": [7.2, 0.362, 8.6, 0.43, 7.3], "350 to 400": [6.8, 0.365, 7.7, 0.4, 7.7], "400 to 450": [6.5, 0.351, 6.6, 0.4, 8.3], "450 to 500": [6.6, 0.335, 5.8, 0.38, 9.6], "500 to 550": [6.3, 0.322, 4.9, 0.36, 9.4], "550 to 600": [5.9, 0.301, 3.9, 0.34, 9.7], "600 to 650": [5.1, 0.29, 2.9, 0.33, 9.0], "650 to 700": [4.7, 0.276, 2.3, 0.28, 6.9], "700 to 750": [4.5, 0.274, 2.0, 0.27, 6.3], "750 to 800": [4.0, 0.258, 1.5, 0.23, 3.9], "800 to 850": [3.3, 0.241, 1.0, 0.19, 3.9], "850 to 900": [2.8, 0.2, 0.6, 0.12, 2.7], "900 to 950": [1.5, 0.172, 0.2, 0.07, 1.8], "950 to 1000": [0.3, 0.097, 0.0, 0.03, 0.2]}}, "dielectric_response": {"method": "Perturbation theory in r²SCAN+rVV10 by our DFT code, on a shifted 2×2×2 mesh, with the ions' part from the harmonic modes at Γ. One soft mode can dominate that part in a cell, so these are medians over every cell.", "known_error": "These weren't themselves checked against measurements. In 356 oxide cells both constants were a median 2% above those of a method in VASP, whose static constant erred by about 25% against measured oxides. That one was 1.6 to 1.8 times too high for five of nine films with much La or Zr, and only 0.4 to 0.6 of the four highest measured constants, those of Nb₂O₅, SrTa₂O₆, LaLuO₃ and a bismuth borate.", "electronic_dielectric_constant": 3.89, "static_dielectric_constant": 15.7, "mean_born_charges_e": {"Al": 2.9, "Hf": 4.67, "N": -2.67, "O": -2.23}}, "run_times": ["r²SCAN+rVV10 relaxation, perturbation theory with a field and Allen–Feldman sums in our DFT code, 6 runs (97 to 102 atoms): 513 to 617 s each on 16 vCPUs (AMD EPYC)."]}